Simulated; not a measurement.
{"title": "Selective deposition: a molecule's loss from a full layer of SiMe₂(nBu)(NMe₂) [butyl(dimethylamino)dimethylsilane] on bare Cu(111), by heat", "notation": "A star marks what is bound to the surface. Where an atom or a bond is called the face's, it may be the layer's.", "scope": "Only a few sorts of loss were searched, and “the by-product” is whatever leaves the layer. The molecule's going back as it came isn't among them. What a scission leaves on the metal wasn't followed further.", "series": [{"series": "Selective deposition: a molecule's loss from a layer of SiMe₂(nBu)(NMe₂) [butyl(dimethylamino)dimethylsilane] on each surface, by heat", "what_changes": "the surface"}, {"series": "Selective deposition: a molecule's loss from a layer of each inhibitor on bare Cu(111), by heat", "what_changes": "the inhibitor"}], "method": {"slab": "The slab was cut from the bulk crystal, with 4 atomic layers. The lowest 2 are held at the bulk's places. Its pattern was then repeated in a wider cell. It carries a layer of SiC₈H₂₀N from SiMe₂(nBu)(NMe₂), held by C–Cu and N–Cu bonds (SiMe₂(nBu)(NMe₂) → SiC₈H₂₀N* + ½ H₂), with 2 in the cell, or 1.3 per nm². Learned potentials proposed that packing, and it's full by our own criterion. For each sort of loss up to three molecules were tried, from the half that the potential finds better held (or the nearest pairs, for a disulfide), and the easiest is given. A weaker one may go sooner, and the last ones later. For this record DFT relaxed all but the 54 held atoms of the slab's 168 (Cu₁₀₈Si₂C₁₆H₄₀N₂), in a periodic cell of 13.08 by 13.08 Å at 120° (1.48 nm²) that is 27.5 Å high.", "dft": "Plane-wave PAW DFT, with a cutoff of 510 eV (around which the plane waves fade out), a 2×2 mesh of k-points shifted from Γ by 0.5 and 0.5 of a step, Gaussian smearing of 0.2 eV and a dipole correction. Structures were converged on r²SCAN+rVV10's own forces, to 0.03 eV/Å unless a doubt says otherwise, by our optimiser, in which a learned potential only chooses the next point. Each energy is then a single point with a search for lower electronic states, magnetic ones included. The values in optB88-vdW, rev-vdW-DF2 and RPBE are such single points on r²SCAN+rVV10's structures, and not those methods' own minima or saddles. RPBE has no dispersion term, so can put a state that dispersion binds, as it does a large adsorbed molecule, far too high.", "search_for_reactions": "The sorts of reaction were chosen by rule, from the molecule's groups and the face's sites. Each was searched with the potential PET-MAD (PET-MAD-S 1.6, learned from r²SCAN without spin), with D3(BJ) added, from many conformers at a few sites of each kind, by climbing from half-made bonds and by driving them. DFT followed the likeliest paths of the likeliest sorts, going by their tops and by how firmly their products are held. A product is its own path's, and a lower one may lie at another site. No barrier was searched for between the layer and a path's own start. A lower path, or another reaction altogether, may exist.", "warnings": "The optimiser's points go through the program's interface for dynamics, which can warn of a trajectory's energy whenever the search jumps to an unrelated structure. A real change of electronic state at a given structure shows against its single point, and is then listed as a doubt.", "states": "All of these are r²SCAN+rVV10's, unless a key names another method. An atom's number is its place in the cell, and a bonded neighbour is any atom within about 1.3 times the sum of the covalent radii, which at a saddle can be a mere contact. An imaginary wavenumber is from DFT's curvature along a direction that the optimiser's model gave, so its size is a lower limit. The dipole is the whole cell's, and is positive where its positive end is on top. Positions are those of the molecule and the atoms that hold it, with the vacuum along +z."}, "known_errors": ["This method's transition states missed our check against measurements: r²SCAN+rVV10 put 18 of 19, mostly of small molecules on silicon and metals, lower against the gas than experiments do, and was off by 0.38 eV on average (76% of their mean size, or 3.7 decades in a rate at 250 °C), and rev-vdW-DF2 by 0.30 eV (59%). A second check judged r²SCAN+rVV10's mean errors by pass marks that we fixed beforehand. Its measurements are mostly of small molecules, and its desorptions mostly of weakly bound ones, near 200 K. The 55 free-energy barriers to desorption from metals were 22% off, mostly too high, which passes, but is no better than guessing one value for all (rev-vdW-DF2 was 30% off, mostly too low, and misses). Without Au and Ag r²SCAN+rVV10's error is 32%, which would miss. The 31 on bare oxides and graphite were 18% off, which passes (rev-vdW-DF2 was 29% off, and misses). The 20 prefactors of desorption were 1.5 decades off, mostly too high, which only just passes, but is no better than guessing one value for all. The 16 free-energy barriers to a first reaction on metals were 26% off, mostly too low, which misses (rev-vdW-DF2 was 26% off, mostly too low, and misses). The 14 free-energy barriers to a layer's decomposition on metals were 51% off, mostly too high, which misses, and is no better than guessing one value for all (rev-vdW-DF2 was 50% off, and misses). The worst was four times too high, in a perfect layer that left its fragments no free site, and 3 more layers gave no value. The 10 chances that a precursor reacts at a collision were 4.2 decades off, too high in 8, which misses, and is no better than guessing one value for all (rev-vdW-DF2 was 4.0 decades off, too high in 8, and misses). About half of those references are our estimates from the dose that saturates a face, whereas the calculation is for its best site. The 12 chances that H₂ or CH₄ reacts at a collision with a metal were 1.6 decades off, too high in 12, which passes (rev-vdW-DF2 was 1.0 decades off, too high in 10, and passes). The 43 full layers' densities were 27% off, which misses. On metals the outcome was right for 42 of 43 molecules that react on heating, and 18 of 27 that leave whole, which misses. Another 5 of its slowest cases hadn't ended. No rate was checked for a precursor of Mo, Ru or Hf, on a native oxide, or for any precursor on a layer.", "Outside the rates, energies are electronic ones, extrapolated to no smearing, with no zero-point, thermal or entropy terms and no spin–orbit coupling. They hold for this slab and coverage, and the slab's size wasn't varied for this case.", "The layer is one small, perfect patch, and its neighbours' rearranging adds noise to every energy. A molecule beside a gap, a step or an earlier loss may go much sooner. One that has made further bonds to the face or to its neighbours, which this layer leaves out, may go much later.", "These are calculated steps on ideal slabs, and no forecast of whether or where a film grows, even where the methods agree. A rule that we built on such steps called 22 of 50 published cases of selective deposition rightly (44%), where always saying “no selectivity” gets 25."], "doubts": ["Only the scission of one of each molecule's Si–C bonds was searched. Its other bonds may part far sooner.", "Some of these results are doubtful; see the notes after them."], "reactions": [{"sort": "Si–C scission", "equation": "C₈H₂₀NSi* → CH₂* + C₇H₁₈NSi*", "outcome": "All the structures that it had calculated, on any proposed path, were then linked to their near neighbours. The top that is given is the highest structure on the lowest such chain from the whole molecule to a product of this sort, perhaps at another site. That product is the one given on the surface. Any doubts or notes on a saddle or a path are the first search's.", "doubts": ["Its top is the highest structure on the lowest way through all that DFT's search calculated, and may be no true saddle.", "Some of these results are doubtful; see the notes after them."], "values": [{"quantity": "energy of the approximate top, from the surface before it", "eV": {"r²SCAN+rVV10": 1.42, "optB88-vdW": 1.4, "rev-vdW-DF2": 1.37, "RPBE": 1.51}, "agreement": "The slab's 3 methods with dispersion agree on the sign, and span 0.05 eV, or 4% of r²SCAN+rVV10's value. RPBE, without dispersion, has the same sign as r²SCAN+rVV10."}, {"quantity": "reaction energy with all the products on the surface, from the surface before it", "eV": {"r²SCAN+rVV10": 0.9, "optB88-vdW": 1.03, "rev-vdW-DF2": 0.94, "RPBE": 1.18}, "agreement": "The slab's 3 methods with dispersion agree on the sign, and span 0.13 eV, or 14% of r²SCAN+rVV10's value. RPBE, without dispersion, has the same sign as r²SCAN+rVV10."}], "states": [{"state": "the approximate top", "lengths_Å": {"Si109–C114": 3.23, "Si109–Cu99": 2.51, "N131–Cu99": 2.71}, "bonded_neighbours_Å": {"Cu99": "9 Cu at 2.45 to 2.56, Si109 2.51", "Si109": "N131 1.78, C110 1.89, C120 1.90, Cu100 2.49, Cu99 2.51", "C114": "H116 1.10, H115 1.10, Cu104 1.96, Cu100 2.00, Cu101 2.04", "N131": "C130 1.45, C132 1.45, Si109 1.78"}, "bader_charges_e": {"Cu99": -0.01, "Si109": 2.24, "C114": -0.62, "N131": -1.47}, "work_function_eV": 3.6, "dipole_e_Å": 1.1}, {"state": "the products together on the surface", "bonded_neighbours_Å": {"Cu99": "Si109 2.39, 9 Cu at 2.43 to 2.57", "Si109": "N131 1.82, C110 1.89, C120 1.91, Cu99 2.39, Cu95 2.68", "C114": "H116 1.10, H115 1.10, Cu104 1.95, Cu101 2.04, Cu100 2.06", "N131": "C130 1.46, C132 1.47, Si109 1.82, Cu108 2.16"}, "bader_charges_e": {"Cu99": -0.11, "Si109": 2.16, "C114": -0.62, "N131": -1.45}, "work_function_eV": 3.54, "dipole_e_Å": 1.15}], "positions_Å": {"the approximate top": "Cu99 -3.65 6.30 12.22; Cu100 -1.53 7.47 12.57; Cu101 0.72 8.77 12.16; Cu104 0.78 6.25 12.12; Si109 -2.77 6.60 14.55; C110 -2.06 7.80 15.83; C114 0.20 7.42 13.58; H115 0.57 8.31 14.11; H116 0.30 6.62 14.33; C120 -2.45 4.86 15.24; C130 -5.40 5.75 15.20; N131 -4.53 6.81 14.73; C132 -5.04 8.12 15.10", "the products together on the surface": "Cu95 -3.65 8.74 12.16; Cu99 -3.64 6.31 12.16; Cu100 -1.42 7.56 12.21; Cu101 0.69 8.82 12.19; Cu104 0.74 6.20 12.19; Cu108 -5.88 7.55 12.33; Si109 -4.13 7.21 14.31; C110 -3.19 8.39 15.45; C114 0.12 7.43 13.57; H115 0.95 7.80 14.18; H116 -0.65 7.10 14.28; C120 -3.90 5.54 15.21; C130 -6.78 6.68 15.11; N131 -5.88 7.65 14.49; C132 -6.18 8.98 15.02"}, "notes_on_the_results": {"doubts": ["Its top has no imaginary vibration among the atoms that were moved, so it's very flat, or needs more of the face to move.", "By the saddle, Cu92–C144 parted too.", "By the path's end, Cu97–N161 parted too. The energies include that.", "At the saddle none of the step's own bonds is clearly forming or breaking: each is either well beyond a bond's length or little changed by the unstable mode, in which H136 moves most. So it's either a very loose saddle or that of another motion on the way, such as a group's turning. Values that rest on it are this path's, and a better path may lie lower."]}}], "rates": {"about": "Rates are by transition-state theory, from each named method's energies on r²SCAN+rVV10's structures, with a value for each temperature. The spread is the range of the methods' logarithms. rev-vdW-DF2 and optB88-vdW are close kin, so their agreement shows little. Gases are ideal, with their translation, rigid rotation, symmetry number and spin. Estimated vibrations come from a rule of ours, which turns a gas's rigid motions into soft vibrations and is fitted to calculated ones, so their prefactors are only typical ones. On 919 calculated states, most of them outside that fit, it misses the free energy's thermal part by 12% on average (about 13-fold in a rate at 280 °C), and by far more with bulky ligands, so it's shifted to match a like calculated state where there is one. “At once” marks a constant over kT/h, about 10¹³ s⁻¹, where this theory fails and no spread is given. A reaction's rate is how fast an unreacted site is converted for good, if that were its only reaction. A product can fall back until its by-product leaves, or until a further step uses it up, which is assumed to take a second. Only the time that a site spends unreacted is counted, so a rate can exceed that step's. Tunnelling, other conformers and a weakly bound molecule's free gliding are left out, so the spread isn't the whole error. These are single steps on an ideal face, and not rates of growth.", "celsius": [150, 250, 350, 450], "reactions": [{"equation": "C₈H₂₀NSi* → CH₂* + C₇H₁₈NSi*", "note": "An approximate top stands in for its transition state, so its rate is rough. By r²SCAN+rVV10 at 150 °C its product mostly falls back, so its rate rests on the assumed further step, and would be higher if that is quicker, as when its parts move apart on the metal or one of them desorbs.", "vibrations": "estimated", "over_its_transition_state": {"log10_prefactor_per_second_at_250_C": 13.5, "arrhenius_activation_energy_eV_at_250_C": {"r²SCAN+rVV10": 1.47, "rev-vdW-DF2": 1.42, "optB88-vdW": 1.45}, "log10_rate_constant_per_second": {"r²SCAN+rVV10": [-4.0, -0.7, 1.6, 3.3], "rev-vdW-DF2": [-3.4, -0.2, 2.0, 3.6], "optB88-vdW": [-3.8, -0.5, 1.8, 3.4], "spread": [0.6, 0.5, 0.4, 0.3]}}, "log10_reverse_rate_constant_per_second": {"r²SCAN+rVV10": [6.7, 8.0, 8.9, 9.5], "rev-vdW-DF2": [7.9, 8.9, 9.7, 10.2], "optB88-vdW": [8.5, 9.5, 10.1, 10.6], "spread": [1.8, 1.5, 1.2, 1.1]}, "log10_rate_of_first_reaching_its_product_per_site_per_second": {"r²SCAN+rVV10": [-4.0, -0.7, 1.6, 3.3], "rev-vdW-DF2": [-3.4, -0.2, 2.0, 3.6], "optB88-vdW": [-3.8, -0.5, 1.8, 3.4], "spread": [0.6, 0.5, 0.4, 0.3]}, "log10_rate_per_site_per_second": {"r²SCAN+rVV10": [-10.7, -8.6, -7.3, -6.3], "rev-vdW-DF2": [-11.2, -9.1, -7.6, -6.6], "optB88-vdW": [-12.3, -9.9, -8.3, -7.2], "spread": [1.6, 1.3, 1.0, 0.9]}}]}, "notes_on_the_results": {"doubts": ["In C₈H₂₀NSi* → CH₂* + C₇H₁₈NSi* nothing was followed to the gas. Its products were reached by no joined path, and may still lie far above their lowest places. So the molecule may decompose nearly as fast as it crosses that top."]}, "run_times": ["r²SCAN+rVV10 relaxation, with the learned potential PET-MAD choosing the steps, 3 runs (168 atoms): 340 to 538 s each on 16 vCPUs (AMD EPYC, Intel Xeon).", "r²SCAN+rVV10 single point, with a search for lower electronic states, 7 runs (168 atoms): 908 to 3,366 s each on 16 vCPUs (AMD EPYC, Intel Xeon).", "search for the step's paths with the learned potential PET-MAD and D3(BJ) (168 atoms): 1,114 s on 32 vCPUs (Intel Xeon).", "r²SCAN+rVV10 search for saddles and their ends in the DFT code, with the learned potential PET-MAD choosing the steps (168 atoms): 30,476 s on 16 vCPUs (Intel Xeon).", "rev-vdW-DF2 single point, with a search for lower electronic states, 3 runs (168 atoms): 478 to 1,078 s each on 16 vCPUs (AMD EPYC, Intel Xeon).", "optB88-vdW single point, with a search for lower electronic states, 3 runs (168 atoms): 664 to 885 s each on 16 vCPUs (AMD EPYC, Intel Xeon).", "RPBE single point, with a search for lower electronic states, 3 runs (168 atoms): 455 to 720 s each on 16 vCPUs (AMD EPYC, Intel Xeon).", "rev-vdW-DF2 single points on 2 structures in the DFT code, with a search for lower electronic states (168 atoms): 3,162 s on 16 vCPUs (Intel Xeon).", "optB88-vdW single points on 2 structures in the DFT code, with a search for lower electronic states (168 atoms): 1,259 s on 16 vCPUs (AMD EPYC).", "RPBE single points on 2 structures in the DFT code, with a search for lower electronic states (168 atoms): 3,450 s on 16 vCPUs (Intel Xeon).", "r²SCAN+rVV10 force constants by finite differences in the DFT code, 4 runs (168 atoms): 2,571 to 10,468 s each on 16 vCPUs (Intel Xeon)."]}